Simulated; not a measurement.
{"formula": "La3Ni7Rh2", "space_group": "R-3m", "property": "relaxed structure and formation energy", "method": {"name": "r²SCAN", "program": "dft", "known_error": "On magnetic metals in our tests, it missed measured formation enthalpies by 0.08 eV per atom and volumes by 2% on average. Its competing phases and elements may have used any of our builds. Put on one zero, their energies agreed within 0.13 meV per atom in nine of ten, but about one magnetic run in fifty ended in another state."}, "notes": ["A learned potential took the relaxation's first steps, and DFT finished it. No distortion of lower symmetry was looked for, except any that an order of spins or orbitals brings, so the crystal may be unstable against one.", "The hull is built from a list of measured and predicted phases of these elements, in the same method. Most of those were relaxed by a learned potential and then loosely by DFT, which in a few left the potential's cell as it was.", "In our tests the cohesive energies of 22 transition metals missed by 0.4 eV per atom on average, and a compound carries its elements' errors in proportion.", "The states at the Fermi level are averaged over about 0.1 eV.", "A label such as La1 counts that element's sites, in the structure's order.", "The formation energy is relative to double hcp La, ferromagnetic fcc Ni and fcc Rh.", "Our list of phases has no other structure of this formula, so none was compared.", "The calculation leaves out spin–orbit coupling, which is strong on Rh, and can change or remove the moments, and with them the order and any gap."], "caution": "Some of these results are doubtful; see the notes after them.", "values": {"formation_energy_eV_per_atom": -0.302, "energy_above_hull_meV_per_atom": 98, "cohesive_energy_eV_per_atom": 4.91, "band_gap_eV": 0.0, "states_at_fermi_level_per_eV_per_atom": 0.69, "unenhanced_sommerfeld_coefficient_mJ_per_K2_per_mol_of_atoms": 1.63, "density_g_per_cm3": 9.09, "volume_Å3_per_atom": 15.73, "magnetic_order": "ferromagnetic", "kind_of_order_is_decided_in_this_method": false, "net_moment_μB_per_formula_unit": 2.27, "dimensions_of_bonding": 3, "is_polar": false, "nearest_neighbours_Å": {"Ni–Ni": 2.51, "Ni–Rh": 2.53, "La–Ni": 2.89, "La–Rh": 2.92}, "neighbours": {"La1": "6 Rh at 2.92 Å, 12 Ni at 3.31 Å and 2 La at 3.52 Å", "La2": "12 Ni (6 at 2.89, 3 at 3.01 and 3 at 3.21 Å) and 4 La (3 at 3.26 and 1 at 3.52 Å)", "Ni1": "6 Ni at 2.57 Å and 6 La at 3.01 Å [icosahedron]", "Ni2": "5 Ni (2 at 2.51, 2 at 2.56 and 1 at 2.57 Å), 2 Rh at 2.53 and 2.63 Å and 5 La (2 at 2.89, 1 at 3.21 and 2 at 3.31 Å) [icosahedron]", "Rh": "6 Ni (3 at 2.53 and 3 at 2.63 Å), 3 La at 2.92 Å and 3 Rh at 2.93 Å"}, "lowest_mixture_of_other_formulas": [{"formula": "LaNi5", "space_group": "P6/mmm", "share_of_atoms": 0.667, "formation_energy_eV_per_atom": -0.235, "structure_is_from": "the Materials Project"}, {"formula": "LaRh", "space_group": "P6_3/mmc", "share_of_atoms": 0.167, "formation_energy_eV_per_atom": -0.812, "structure_is_from": "Alexandria"}, {"formula": "La2NiRh3", "space_group": "R-3m", "share_of_atoms": 0.167, "formation_energy_eV_per_atom": -0.65, "structure_is_by_analogy": true}], "energy_above_that_mixture_meV_per_atom": 98}, "structure": {"cell": {"a": 5.064, "c": 25.5}, "sites": [["La", "3a", 0, 0, 0], ["La", "6c", 0, 0, 0.1382], ["Ni", "3b", 0, 0, 0.5], ["Ni", "18h", 0.1651, 0.8349, 0.4167], ["Rh", "6c", 0, 0, 0.3305]], "relaxed_in": "r²SCAN", "before_relaxation": {"source": "a calculated one from the Open Quantum Materials Database", "space_group": "R-3m", "cell": {"a": 5.098, "c": 25.577}, "sites": [["La", "3a", 0, 0, 0], ["La", "6c", 0, 0, 0.1382], ["Ni", "3b", 0, 0, 0.5], ["Ni", "18h", 0.1656, 0.8344, 0.4171], ["Rh", "6c", 0, 0, 0.3309]]}}, "notes_on_the_results": {"notes": ["The magnetic order is undecided, since the lowest states are too close to rank with confidence. DFT often gives a metal weak moments that the real one lacks, so this one's may not be real."]}, "run_times": {"relaxation_and_ground_state": ["The learned potential PET-OMat, first guess at the structure, which DFT may not use (12 atoms): 7 s on 4 vCPUs (AMD EPYC).", "r²SCAN single point, 9 runs (12 atoms): from 16 s (196 k-points, light settings) to 1.9 min (196 k-points, spin-polarised, light settings) on 4 vCPUs (Intel Xeon), summing to 7.8 min.", "r²SCAN single point, 27 runs (spin-polarised): from 13 s (24 atoms, 98 k-points, light settings) to 1.8 min (24 atoms, 128 k-points, light settings) on 16 vCPUs, summing to 16 min.", "r²SCAN relaxation (12 atoms, 242 k-points, spin-polarised, 5 steps): 39 s on 16 vCPUs (Intel Xeon).", "r²SCAN single point, 4 runs (12 atoms, 196 k-points, spin-polarised, light settings): 3.5 to 6.0 min each on 16 vCPUs, summing to 18 min.", "r²SCAN single point with band energies (12 atoms, 512 k-points, bands at 150 k-points, spin-polarised): 16 s on 16 vCPUs (AMD EPYC).", "Together these used 9.9 vCPU-hours."]}}